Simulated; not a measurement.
{"formula": "VSi2", "space_group": "P6_422", "property": "surface energy and work function", "of": {"face": "(1 0 -1 1)", "terminations": ["Si, with VSi at 0.52 Å beneath it as cut", "2 Si, with Si at 0.58 Å beneath it as cut"]}, "method": {"name": "r²SCAN on a slab", "program": "dft", "known_error": "In our r²SCAN tests on four faces of Fe and Ni, work functions were 0.25 to 1.0 eV too low, and Fe's mean surface energy matched measurement; other magnets' are untested."}, "notes": ["The slab was started in the crystal's magnetic order, and no other was tried at the face.", "The surface stress is rough: in our test on one face of a metal, it went from 0.8 to 1.9 N/m with the mesh and the thickness.", "The cut breaks 32.6 V–Si (2.49 to 2.65 Å), 20.8 Si–Si (2.46 to 2.65 Å) and 5.9 V–V (3.09 Å) bonds per nm², for the two new faces together.", "The slab's two sides differ, so its energy and stress are their means, and any pair of numbers is in the order of the terminations.", "The slab is bare and stoichiometric. A learned potential (PET-OMat) chose its cut and starting positions, from which r²SCAN relaxed it, with its middle held. A reconstruction may have been missed, and no other thickness was tried."], "caution": "The crystal's structure or ground state is in some doubt; see the notes after the results.", "structure": {"cell": {"a": 4.53, "c": 6.325}, "sites": [["V", "3c", 0.5, 0, 0], ["Si", "6i", 0.1626, 0.3252, 0]], "relaxed_in": "r²SCAN", "starting_structure": "a measured one from the Crystallography Open Database", "slab": {"atoms": 36, "thickness_A": 13.3, "surface_cell": {"a": 4.53, "b": 7.78, "gamma": 73.1}}}, "values": {"mean_surface_energy_J_per_m2": 2.3, "work_function_eV": [4.64, 5.1], "mean_tensile_surface_stress_averaged_over_directions_N_per_m": 1.9, "outer_atoms_move_out_from_slab_middle_A": [{"Si": -0.06}, {"Si": -0.02}]}, "measured": ["The measured work function is 4.63 eV, on a bulk sample (quoted by Drummond, 1999).", "A measured value depends on the face, and on how clean and flat the surface was.", "Measured on VSi2 (P6222): work function 3.2 eV (298 K)."], "ground_state": {"method": "r²SCAN", "program": "dft", "energy_above_hull_meV_per_atom": 0, "magnetic_order": "ferromagnetic", "kind_of_order_is_decided_in_this_method": false}, "notes_on_the_results": {"notes": ["Another cut of this face gives 2.14 J/m².", "The remaining notes are on the crystal's structure and ground state.", "The magnetic order is undecided, since the lowest states are too close to rank with confidence. DFT often gives a metal weak moments that the real one lacks, so this one's may not be real."]}, "run_times": {"this_property": ["The learned potential PET-OMat, first guess at the structure, which DFT may not use (9 atoms): 7 s on 4 vCPUs (Intel Xeon).", "The learned potential PET-OMat, screening and relaxations of candidate slabs, 4 runs (at most 96 atoms): from 24 s (1 face) to 88 s (14 faces) on 16 vCPUs, summing to 3.0 min.", "r²SCAN relaxation in a fixed cell, 6 runs (spin-polarised, cell with vacuum): from 67 s (18 atoms, 64 k-points, 4 steps) to 24 min (36 atoms, 64 k-points, 5 steps) on 16 vCPUs, summing to 68 min.", "r²SCAN single point, 13 runs: from 34 s (9 atoms, 1,584 k-points, spin-polarised) to 10 min (54 atoms, 60 k-points, spin-polarised, cell with vacuum) on 16 vCPUs (AMD EPYC), summing to 49 min.", "r²SCAN single point (9 atoms, 1,680 k-points): 2.8 min on 4 vCPUs (Intel Xeon).", "Together these used 32 vCPU-hours.", "These runs were for 5 cuts of its faces together."]}}